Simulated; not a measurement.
{"formula": "Cs3US4", "space_group": "Cmmm", "property": "magnetic ordering temperature, exchange couplings and magnons", "method": {"name": "r²SCAN+rVV10 fit to collinear orders' energies, with a classical Monte Carlo", "program": "The DFT code and UppASD 6.0.2", "known_error": "Our tests had too few crystals with such spins to give its error."}, "notes": ["The couplings are from the energies of collinear orders, with the relaxed crystal held. 12 runs were made, in cells of up to 32 atoms. The k-meshes have 16 to 27 points.", "The Curie–Weiss temperature is much rougher than an ordering temperature, and can have the wrong sign where couplings compete.", "With the same couplings, quantum spins S would have mean-field and Curie–Weiss temperatures (S + 1)/S times as large as these classical ones.", "The remaining notes are on the crystal's structure and ground state.", "A partly filled 5f shell has several states in r²SCAN, and a calculation can end in one that is up to 0.1 eV per atom above the lowest, with another gap and another ranking of the magnetic orders.", "The ground state's moments on uranium are the spins alone, without the orbital moments that spin–orbit coupling brings. The real moments on uranium, and their order, may be quite different, or they may vanish.", "r²SCAN puts the filled 5f levels of uranium too high and the empty ones too low, so the real gap may be much wider than r²SCAN's.", "With spin–orbit coupling a gap in r²SCAN+rVV10 is usually too narrow, so it needn't be nearer the real one than the gap without.", "r²SCAN+rVV10 can choose the wrong magnetic order, or give one to a crystal that really has none."], "caution": "Some of these results are doubtful; see the notes after them.", "structure": {"cell": {"a": 9.532, "b": 13.69, "c": 4.248}, "sites": [["Cs", "2a", 0, 0, 0], ["Cs", "4f", 0.25, 0.25, 0.5], ["U", "2b", 0.5, 0, 0], ["S", "4h", 0.3133, 0, 0.5], ["S", "4i", 0, 0.3173, 0]], "relaxed_in": "r²SCAN+rVV10", "starting_structure": "a calculated one from the Alexandria database"}, "values": {"neel_temperature_K": null}, "ground_state": {"method": "r²SCAN+rVV10", "program": "dft", "energy_above_hull_meV_per_atom": 53, "magnetic_order": "antiferromagnetic"}, "notes_on_the_results": {"notes": ["Because of the f moments of U, none of the figures below is given as a value.", "They are fitted to E = −Σ J e·e over pairs of unit vectors, so a positive J favours parallel spins. There are 3 couplings, out to 8.5 Å, which take in those of longer bonds. Of the couplings, 1 is too small to tell from none, and taken as none. The fit misses the energies by 0.12 meV per spin, where those energies span 2.9 meV per spin. So large a misfit could hide weak couplings that matter, so the results are rough. The spins are U 1.0 μB, by the orders' net moments. Spin–orbit coupling is left out, and the functional describes the f moments of U badly, so what follows may be far from the truth.", "The chief couplings in meV, each with the first atom's number of such neighbours and how their spins lie: U–U −1.37 (2 at 4.25 Å, opposed), −0.26 (2 at 8.50 Å, parallel).", "All of one atom's couplings add up to: U +2.22 meV. In such a sum each counts as positive where it favours this order. In the model, parallel spins lie 2.7 meV per spin above this order, with the structure held.", "In the model this order is stable against every small turn, so no spiral, canting or other order lies lower.", "In a classical Monte Carlo (UppASD) it is disordered even at a twenty-fifth of the 8.6 K of mean field, so no ordering temperature or magnons are given. Its couplings of over a twentieth of the strongest join the spins only into chains. The Curie–Weiss temperature is −13 K for these classical spins.", "The remaining notes are on the crystal's structure and ground state.", "The crystal lies 53 meV per atom above another structure of this formula, one built by analogy with a form of K₃US₄, in space group P2/c."]}, "run_times": {"this_property": ["r²SCAN+rVV10 single point, 6 runs (16 atoms, spin-polarised): from 14 s to 18 s (both of those: 20 k-points) on 4 vCPUs (AMD EPYC), summing to 92 s.", "r²SCAN+rVV10 single point, 6 runs (spin-polarised): from 10 s (16 atoms, 24 k-points) to 22 s (32 atoms, 16 k-points) on 16 vCPUs, summing to 80 s.", "UppASD, classical Heisenberg Monte Carlo temperature scan with the model's ground state and spin waves (2 spins and 4 couplings per cell, supercells of some thousands of spins): 8 s on 16 vCPUs (AMD EPYC).", "Together these used 30 vCPU-minutes."]}}